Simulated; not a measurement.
{"series": "Guests put into the same voids of amorphous Pd₈₀Si₂₀, in which only the guest changes", "guest": "Mg", "host": "amorphous Pd₈₀Si₂₀", "what": "One extra Mg atom, put in turn into each cell's roomiest void and the roomiest that lies 4.5 Å or more from that, and the lowest way that was found out of the place in which it comes to rest. That can be the site of a host atom, which it has pushed away. These are single hops, often uphill or with neighbours moving too, and not a path across the film.", "method": "Plane-wave PAW DFT in our DFT code, in neutral cells at the host's own lattice, with a Gaussian smearing of 0.1 eV and no vibrational terms. r²SCAN relaxed the atoms to about 0.025 eV/Å, and ran climbing-image elastic bands to 0.06, at the one k-point (¼, ¼, ¼) and without the program's default test that a top has only one unstable direction. Its energies are single points with a search for lower electronic states, on a shifted 2×2×2 mesh, with a smooth cutoff centred on 510 eV, and are extrapolated to no smearing. PBEsol and RPBE have the same structures, scaled to the host's volume in that functional, with no relaxation or search of their own, so a very low barrier can come out negative. They start from r²SCAN's state, or for a foreign guest from V to Ni afresh, with a moment on it.", "search": "The learned potential PET-MAD-S 1.6 let the guest fall, up to six times, to any lower state that it found within 2 Å or behind a barrier under 0.3 eV. It then pulled it in up to 16 directions until it rested in a well 2 Å or more away, and relaxed up to six of those paths. r²SCAN ran up to four of the lowest. From r²SCAN's start, another learned potential then made bands to up to 32 points around the guest, and r²SCAN ran up to three of the lowest. Where r²SCAN met a lower start, both searches proposed again from there, for up to six rounds in all. r²SCAN's lowest band from the last start that moves the guest 1.8 Å or more is given, with any that ends in a well preferred.", "definitions": "The solution energy is the cell's with the guest, less the host's and that of an atom of the guest's element. Where the host relaxed to a lower state once the guest was taken out, that state is the reference (host_settled_by_eV). The barrier is the path's top over its start, and the top over the element is the sum of those two. Any settling of the glass along the path counts in its top and end. An element's reference is its crystal, relaxed in each functional: hexagonal close-packed Mg. A rate is (kT/h) exp(−barrier/kT), with that prefactor assumed, for a guest that is already at the start. It ignores the hop back, and so is no rate of diffusion. Neighbours lie within 0.45 Å of the sum of the two covalent radii. Charges and volumes are Bader's, and are null where the program warned of unstable basins at or beside the guest, and for Be, whose charges proved erratic. Moments are Hirshfeld's, and in a host that is otherwise no magnet a small one on the cell alone may be an artefact. atoms_near lists those within 3.6 Å of the guest, by their x, y and z from it in Å. band is at the one k-point, and gives each image's distance of the guest from its start in Å, and its energy in eV. Of the other bands, an unfinished one was usually stopped as too high, so its top is no saddle, and one to no well ends under 0.05 eV below its top. band's_warnings are the program's own codes. estimated_change_at_a_relaxed_volume_eV comes from the pressures and the bulk modulus, and isn't included in any value.", "lab_check": "This missed its check. In 16 scored cases in Pd–Cu–Si and Fe–Ni–B glasses, the main method's mean barrier was on average 58% from the measured activation energy of diffusion (as tabulated by Faupel et al., Rev. Mod. Phys., 2003), and too low in all, where our mark was 25%. So these single hops' barriers and rates shouldn't be taken for those of long-range diffusion. Changes between guests in one glass were off by a mean of 0.84 eV, or 95% of their measured size, and 29 of the 45 over 0.3 eV had the right sign. No solution energy was checked.", "known_errors": "Sites differ, so in nitrides and carbides a case's mean solution energy has a standard error of about 0.24 eV (34% of its typical size), and its mean barrier one of 0.23 eV (18%). In other hosts those are 0.16 eV (26%) and 0.18 eV (16%). A missed path leaves a barrier too high, and a missed site leaves a solution energy too high and usually its barrier too low. A settling of the glass that no run exposed counts as binding, and leaves a solution energy too low. The later rounds of the search lowered the first round's top by over 0.1 eV in 161 of 791 voids. In 5% of hops the motion across the top is chiefly the host's, so the barrier of the guest's own step may differ. In 15 cases, a search twice as hard from another seed moved 90 solution energies by a mean of 0.24 eV (31% of their mean size): 22 down and 14 up by over 0.1 eV, and at worst by 2.0. It moved 88 barriers by a mean of 0.29 eV (22% of their mean size): 22 down and 24 up by over 0.1 eV, and at worst by 2.5. It moved those 15 cases' mean barriers by a mean of 0.16 eV (12% of their mean size). Going from the one k-point to the mesh moved 1309 barriers of voids and vacancies by a mean of 0.05 eV (5% of their mean size), and a 3×3×3 mesh then moved 16 voids' barriers by a mean of 0.02 eV (1% of their mean size). VASP's r²SCAN, on the same structures, differed from 23 barriers by a mean of 0.005 eV (0.5% of their mean size). The test of a top's order left 13 voids' barriers unchanged, 12 of them in metallic glasses. Three more, in trial cells of nitrides, gave no comparison, as the repeat found a lower start. No larger cell was tried.", "the_host": {"cells": "3 periodic cells with no surface, chosen from four or five for a low energy and no strong Bragg peak, though so small a cell can be partly ordered or demixed. Learned potentials quenched them from the melt (NEP89, under 1 GPa, at about 2 and 8 K/ps). The learned PET-MAD-S 1.6 annealed each briefly and kept whichever of 490 or more local disturbances, swaps of unlike atoms among them, lowered it, and r²SCAN relaxed it to about zero stress. Such a glass can still settle further, and a deposited film can be more porous, less pure or crystalline.", "atoms_in_a_cell": {"Pd": 80, "Si": 20}, "in_r²SCAN_without_spin": {"density_g_cm3": 10.2, "one_cell's_rough_bulk_modulus_GPa": 170, "states_at_the_Fermi_level_per_eV_and_atom": 0.42, "mean_Bader_charges_e": {"Pd": -0.27, "Si": 1.08}}}, "over_the_voids": {"solution_energy_eV": {"count": 6, "mean": {"PBEsol": -0.92, "RPBE": -1.0}, "r²SCAN's_range": [-1.23], "r²SCAN's_standard_error": 0.11, "methods'_agreement_beyond_0.05_eV": {"on_each_member's_sign": {"agree": 6, "disagree": 0}, "on_each_pair's_order": {"agree": 11, "disagree": 1, "too_close_to_tell": 3}}}, "barrier_eV": {"count": 6, "mean": {"r²SCAN": 0.89, "PBEsol": 1.0, "RPBE": 0.81}, "r²SCAN's_range": [0.61, 1.35], "r²SCAN's_standard_error": 0.12, "methods'_agreement_beyond_0.05_eV": {"on_each_member's_sign": {"agree": 6, "disagree": 0}, "on_each_pair's_order": {"agree": 12, "disagree": 1, "too_close_to_tell": 2}}}, "top_over_the_element_eV": {"count": 6, "mean": {"r²SCAN": -0.04, "PBEsol": 0.08, "RPBE": -0.19}, "r²SCAN's_range": [-0.61], "methods'_agreement_beyond_0.05_eV": {"on_each_member's_sign": {"agree": 4, "disagree": 1, "too_close_to_tell": 1}, "on_each_pair's_order": {"agree": 11, "disagree": 3, "too_close_to_tell": 1}}}}, "voids": [{"cell": 1, "solution_energy_eV": {"r²SCAN": -1.23, "PBEsol": -1.08, "RPBE": -1.36}, "barrier_eV": {"r²SCAN": 0.63, "PBEsol": 0.66, "RPBE": 0.53}, "top_over_the_element_eV": {"r²SCAN": -0.61, "PBEsol": -0.42}, "end_over_start_eV": {"r²SCAN": 0.4, "PBEsol": 0.41, "RPBE": 0.4}, "log10_of_the_hop's_rate_per_s": {"100 °C": {"r²SCAN": 4.4, "PBEsol": 4.0, "RPBE": 5.8, "spread": 1.8}, "400 °C": {"r²SCAN": 8.5, "PBEsol": 8.2, "RPBE": 9.2, "spread": 1.0}}, "in_r²SCAN": {"start's_distance_from_the_void_Å": 3.6, "at_the_start": {"neighbours": {"Pd": {"count": 11, "shortest_Å": 2.48, "mean_Å": 2.84}}, "charge_e": 1.6, "volume_Å³": 5.5, "moment_μB": 0.0}, "host_atoms_displaced_over_1_Å_at_the_start": {"Pd": 25, "Si": 5}, "rise_in_the_cell's_pressure_on_insertion_GPa": 2.49, "estimated_change_at_a_relaxed_volume_eV": {"solution_energy": -0.17, "barrier": -0.05}, "at_the_top": {"neighbours": {"Pd": {"count": 10, "shortest_Å": 2.46, "mean_Å": 2.81}}, "charge_e": 1.59, "volume_Å³": 5.7, "moment_μB": 0.0, "atoms_near": "Pd 0.06 2.32 -0.82; Pd 1.76 -0.30 1.80; Pd -1.14 -2.24 0.48; Pd -0.31 -1.56 -2.12; Pd -2.64 0.26 0.85; Pd 1.62 -2.37 -0.16; Pd -2.03 0.73 -1.96; Pd -0.71 -0.17 2.92; Pd 2.65 1.50 -0.32; Pd 0.86 0.92 -2.97; Pd 2.74 -0.71 -2.01; Pd -1.56 2.87 1.24"}, "moving_most_across_the_top": "Pd, 2.5 Å from the guest", "at_the_end": {"neighbours": {"Pd": {"count": 8, "shortest_Å": 2.46, "mean_Å": 2.68}}, "charge_e": 1.59, "volume_Å³": 5.6, "moment_μB": 0.0}, "jump_Å": 2.31, "neighbours_left_behind": 7, "other_atoms_that_moved_over_1_Å": ["Pd 2.5"], "band": [[0.0, 0.0], [0.3, 0.37], [0.5, 0.47], [0.7, 0.5], [1.6, 0.53], [2.0, 0.54], [2.1], [2.2, 0.66], [2.3, 0.59], [2.4, 0.66], [2.3, 0.42]], "other_bands'_tops_eV": ["1.30", "1.48", "1.17 (unfinished)", "1.26 (unfinished)", "1.31 (unfinished)"], "moved_with_spin": false, "rise_in_the_cell's_pressure_from_start_to_top_GPa": 0.33}}, {"cell": 1, "solution_energy_eV": {"r²SCAN": -0.97, "PBEsol": -0.96, "RPBE": -1.01}, "barrier_eV": {"PBEsol": 0.98, "RPBE": 1.07}, "top_over_the_element_eV": {"r²SCAN": 0.15, "PBEsol": 0.03, "RPBE": 0.05}, "end_over_start_eV": {"r²SCAN": 1.05, "RPBE": 1.05}, "log10_of_the_hop's_rate_per_s": {"100 °C": {"r²SCAN": -2.2, "PBEsol": -0.4, "RPBE": -1.5, "spread": 1.8}, "400 °C": {"r²SCAN": 4.8, "PBEsol": 5.8, "RPBE": 5.2, "spread": 1.0}}, "in_r²SCAN": {"start's_distance_from_the_void_Å": 0.8, "at_the_start": {"neighbours": {"Pd": {"count": 9, "shortest_Å": 2.54, "mean_Å": 2.69}, "Si": {"count": 2, "shortest_Å": 2.86, "mean_Å": 2.88}}, "charge_e": 1.61, "volume_Å³": 5.1, "moment_μB": 0.0, "atoms_near": "Pd 0.82 -2.37 0.38; Pd -1.40 2.11 0.53; Pd -1.08 0.79 -2.24; Pd 1.57 2.02 -0.74; Pd 1.48 1.24 1.87; Pd 1.08 -0.91 -2.29; Pd -1.59 -1.81 -1.23; Pd -0.84 -1.35 2.31; Si 1.59 -1.04 2.14; Pd 2.84 -0.51 -0.15; Si -2.42 0.16 1.61; Si -0.39 2.89 -1.64; Pd -3.29 0.33 -0.53"}, "host_atoms_displaced_over_1_Å_at_the_start": {"Pd": 1, "Si": 1}, "rise_in_the_cell's_pressure_on_insertion_GPa": 1.96, "estimated_change_at_a_relaxed_volume_eV": {"solution_energy": -0.11, "barrier": -0.02}, "at_the_top": {"neighbours": {"Pd": {"count": 9, "shortest_Å": 2.52, "mean_Å": 2.83}, "Si": {"count": 2, "shortest_Å": 2.68, "mean_Å": 2.69}}, "charge_e": 1.61, "volume_Å³": 5.5, "moment_μB": 0.0}, "moving_most_across_the_top": "Si, 4.0 Å from the guest", "at_the_end": {"neighbours": {"Pd": {"count": 8, "shortest_Å": 2.47, "mean_Å": 2.7}, "Si": {"count": 2, "shortest_Å": 2.64, "mean_Å": 2.65}}, "charge_e": 1.61, "volume_Å³": 5.2, "moment_μB": 0.0}, "jump_Å": 2.06, "neighbours_left_behind": 4, "other_atoms_that_moved_over_1_Å": ["Pd 1.5", "Si 1.5", "Si 1.4"], "band": [[0.0, 0.0], [0.1, 0.06], [0.2, 0.17], [0.3, 0.31], [0.4, 0.52], [0.7, 0.88], [1.1, 1.16], [1.4], [1.7, 1.23], [1.9, 1.19], [2.1, 1.09]], "other_bands'_tops_eV": ["2.32", "1.48 (unfinished)", "1.49 (unfinished)", "1.88 (unfinished)", "1.99 (unfinished)"], "moved_with_spin": false, "rise_in_the_cell's_pressure_from_start_to_top_GPa": 0.15}}, {"cell": 2, "solution_energy_eV": {"r²SCAN": -1.06, "PBEsol": -1.11, "RPBE": -1.06}, "barrier_eV": {"r²SCAN": 0.61, "PBEsol": 0.85, "RPBE": 0.53}, "top_over_the_element_eV": {"r²SCAN": -0.45, "RPBE": -0.53}, "end_over_start_eV": {"PBEsol": 0.28, "RPBE": -0.05}, "log10_of_the_hop's_rate_per_s": {"100 °C": {"r²SCAN": 4.6, "PBEsol": 1.4, "RPBE": 5.8, "spread": 4.4}, "400 °C": {"r²SCAN": 8.6, "PBEsol": 6.8, "RPBE": 9.2, "spread": 2.4}}, "in_r²SCAN": {"start's_distance_from_the_void_Å": 0.6, "at_the_start": {"neighbours": {"Pd": {"count": 10, "shortest_Å": 2.51, "mean_Å": 2.75}, "Si": {"count": 1, "shortest_Å": 2.84, "mean_Å": 2.84}}, "charge_e": 1.62, "volume_Å³": 5.2, "moment_μB": 0.0, "atoms_near": "Pd -0.27 0.66 2.41; Pd -0.01 -2.49 -0.73; Pd -0.95 1.62 -1.86; Pd -2.55 0.59 0.61; Pd 2.41 -0.79 -0.99; Pd -0.24 2.64 0.67; Pd 1.48 -1.77 1.55; Pd -1.87 -0.93 -1.85; Pd 2.31 1.25 0.97; Si 0.60 -1.07 -2.56; Si 1.36 2.45 -1.04; Pd -2.25 -2.11 0.98; Si -0.55 -1.70 2.77; Pd 1.53 1.07 -2.96"}, "host_atoms_displaced_over_1_Å_at_the_start": {"Pd": 2, "Si": 2}, "rise_in_the_cell's_pressure_on_insertion_GPa": 1.72, "estimated_change_at_a_relaxed_volume_eV": {"solution_energy": -0.08, "barrier": -0.08}, "at_the_top": {"neighbours": {"Pd": {"count": 10, "shortest_Å": 2.51, "mean_Å": 2.76}, "Si": {"count": 1, "shortest_Å": 2.91, "mean_Å": 2.91}}, "charge_e": 1.61, "volume_Å³": 5.2, "moment_μB": 0.0, "atoms_near": "Pd 0.32 1.63 1.88; Pd 0.31 -2.14 -1.43; Pd 2.18 -0.63 1.28; Pd -1.49 -0.16 -2.15; Pd -2.24 1.48 0.02; Pd -0.03 2.04 -1.77; Pd -2.27 -1.56 0.15; Si 0.21 -0.56 2.84; Pd -0.19 -2.49 1.49; Pd 2.63 0.06 -1.42; Si 0.88 -0.17 -2.96; Pd -2.04 0.17 2.50; Si 1.80 -2.74 0.23; Pd 2.63 2.18 0.33"}, "moving_most_across_the_top": "Pd, 2.7 Å from the guest", "at_the_end": {"neighbours": {"Pd": {"count": 9, "shortest_Å": 2.56, "mean_Å": 2.73}, "Si": {"count": 1, "shortest_Å": 2.78, "mean_Å": 2.78}}, "charge_e": 1.61, "volume_Å³": 5.3, "moment_μB": 0.0}, "jump_Å": 2.36, "neighbours_left_behind": 4, "other_atoms_that_moved_over_1_Å": ["Pd 2.4", "Si 2.0", "Si 1.7", "Pd 1.5", "Pd 1.3", "Pd 1.1", "Si 1.0", "Pd 1.0"], "band": [[0.0, 0.0], [0.1, 0.15], [0.3, 0.31], [1.1, 0.62], [1.4, 0.55], [1.4, 0.43], [1.5, 0.46], [1.6, 0.43], [2.0, 0.27], [2.4, 0.14], [2.4, 0.16]], "band's_warnings": ["neb_end_point"], "other_bands'_tops_eV": ["0.99", "1.05", "1.63", "1.02 (unfinished)", "1.28 (unfinished)", "1.54 (unfinished)"], "moved_with_spin": false, "rise_in_the_cell's_pressure_from_start_to_top_GPa": 0.71}}, {"cell": 2, "barrier_eV": {"PBEsol": 0.88, "RPBE": 0.58}, "end_over_start_eV": {"PBEsol": -0.2, "RPBE": -0.32}, "log10_of_the_hop's_rate_per_s": {"100 °C": {"r²SCAN": 2.8, "PBEsol": 0.9, "RPBE": 5.0, "spread": 4.1}, "400 °C": {"r²SCAN": 7.6, "PBEsol": 6.5, "RPBE": 8.8, "spread": 2.3}}, "in_r²SCAN": {"start's_distance_from_the_void_Å": 0.8, "at_the_start": {"neighbours": {"Pd": {"count": 10, "shortest_Å": 2.4, "mean_Å": 2.75}, "Si": {"count": 1, "shortest_Å": 2.67, "mean_Å": 2.67}}, "charge_e": 1.6, "volume_Å³": 5.1, "moment_μB": 0.0, "atoms_near": "Pd 0.08 0.53 -2.34; Pd 1.36 -1.67 1.10; Pd -1.88 1.67 0.16; Pd -2.06 -1.00 -1.26; Pd -1.05 -0.14 2.43; Si 1.28 0.43 2.30; Pd 2.69 0.70 0.32; Pd 2.15 -1.20 -1.56; Pd 0.68 2.80 -0.82; Pd -1.49 -2.51 1.00; Pd 0.25 2.51 1.85; Si -2.98 -0.30 0.90; Pd -0.04 -2.52 -2.14"}, "host_atoms_displaced_over_1_Å_at_the_start": {"Pd": 1}, "rise_in_the_cell's_pressure_on_insertion_GPa": 2.2, "estimated_change_at_a_relaxed_volume_eV": {"solution_energy": -0.13, "barrier": -0.06}, "at_the_top": {"neighbours": {"Pd": {"count": 9, "shortest_Å": 2.37, "mean_Å": 2.7}, "Si": {"count": 1, "shortest_Å": 2.65, "mean_Å": 2.65}}, "charge_e": 1.58, "volume_Å³": 5.1, "moment_μB": 0.0, "atoms_near": "Pd -0.96 -0.63 -2.07; Pd 2.27 -0.50 0.75; Pd -0.19 2.37 -0.88; Pd -0.46 1.47 2.06; Pd -2.56 0.55 0.27; Si 0.48 -0.72 2.51; Pd 0.19 -2.54 1.04; Pd 1.32 -2.09 -1.36; Pd 1.95 0.50 -2.24; Pd 1.99 2.23 1.09; Pd -1.86 -1.16 2.43"}, "moving_most_across_the_top": "the guest", "at_the_end": {"neighbours": {"Pd": {"count": 10, "shortest_Å": 2.49, "mean_Å": 2.76}}, "charge_e": 1.61, "volume_Å³": 5.4, "moment_μB": 0.0}, "jump_Å": 3.25, "neighbours_left_behind": 7, "other_atoms_that_moved_over_1_Å": ["Pd 1.9", "Si 1.7", "Pd 1.6", "Pd 1.4", "Si 1.3", "Pd 1.2", "Pd 1.2", "Pd 1.1", "Pd 1.1", "Pd 1.1", "Si 1.1"], "band": [[0.0, 0.0], [0.1, 0.3], [0.1, 0.18], [1.3, 0.6], [2.5, 0.01], [3.1, -0.01], [3.2, -0.2]], "other_bands'_tops_eV": ["0.61", "0.63", "0.66", "1.13", "0.85 (unfinished)"], "moved_with_spin": false, "rise_in_the_cell's_pressure_from_start_to_top_GPa": 0.49}}, {"cell": 3, "took_the_site_of_a_host_atom": "Pd", "solution_energy_eV": {"r²SCAN": -1.1, "PBEsol": -1.22, "RPBE": -1.15}, "barrier_eV": {"r²SCAN": 1.35, "PBEsol": 1.49}, "top_over_the_element_eV": {"r²SCAN": 0.25, "PBEsol": 0.27, "RPBE": 0.15}, "end_over_start_eV": {"r²SCAN": 1.28, "PBEsol": 1.4, "RPBE": 1.23}, "log10_of_the_hop's_rate_per_s": {"100 °C": {"r²SCAN": -5.4, "PBEsol": -7.2, "RPBE": -4.6, "spread": 2.6}, "400 °C": {"r²SCAN": 3.0, "PBEsol": 2.0, "RPBE": 3.5, "spread": 1.5}}, "in_r²SCAN": {"start's_distance_from_the_void_Å": 1.8, "at_the_start": {"neighbours": {"Pd": {"count": 9, "shortest_Å": 2.59, "mean_Å": 2.75}}, "charge_e": 1.61, "volume_Å³": 5.6, "moment_μB": 0.0}, "host_atoms_displaced_over_1_Å_at_the_start": {"Pd": 6, "Si": 3}, "rise_in_the_cell's_pressure_on_insertion_GPa": 1.9, "estimated_change_at_a_relaxed_volume_eV": {"solution_energy": -0.11, "barrier": -0.06}, "at_the_top": {"neighbours": {"Pd": {"count": 8, "shortest_Å": 2.58, "mean_Å": 2.72}, "Si": {"count": 1, "shortest_Å": 2.95, "mean_Å": 2.95}}, "charge_e": 1.61, "volume_Å³": 5.5, "moment_μB": 0.0}, "moving_most_across_the_top": "the guest", "at_the_end": {"neighbours": {"Pd": {"count": 10, "shortest_Å": 2.6, "mean_Å": 2.83}, "Si": {"count": 1, "shortest_Å": 2.71, "mean_Å": 2.71}}, "charge_e": 1.62, "volume_Å³": 5.5, "moment_μB": 0.0}, "jump_Å": 2.22, "neighbours_left_behind": 4, "other_atoms_that_moved_over_1_Å": ["Pd 1.9", "Pd 1.6", "Pd 1.5", "Pd 1.4", "Pd 1.1"], "band": [[0.0, 0.0], [0.0, 0.16], [0.0, 0.47], [0.2, 0.54], [0.5, 0.73], [0.9, 1.21], [1.4, 1.35], [1.7], [1.8, 1.23], [2.1, 1.18], [2.2, 1.15]], "other_bands'_tops_eV": ["1.42", "1.44", "1.69 (unfinished)", "1.79 (unfinished)", "1.79 (unfinished)"], "proposed_paths_that_gave_no_band": 1, "moved_with_spin": false, "rise_in_the_cell's_pressure_from_start_to_top_GPa": 0.47}}, {"cell": 3, "doubts": ["Some of these results are doubtful; see the notes after them."], "solution_energy_eV": {"r²SCAN": -0.75, "PBEsol": -0.75, "RPBE": -0.9}, "end_over_start_eV": {"PBEsol": 0.18, "RPBE": 0.06}, "log10_of_the_hop's_rate_per_s": {"100 °C": {"r²SCAN": 0.6, "PBEsol": -2.6, "RPBE": 1.5, "spread": 4.1}, "400 °C": {"r²SCAN": 6.4, "PBEsol": 4.6, "RPBE": 6.8, "spread": 2.2}}, "in_r²SCAN": {"start's_distance_from_the_void_Å": 3.8, "at_the_start": {"neighbours": {"Pd": {"count": 10, "shortest_Å": 2.66, "mean_Å": 2.82}, "Si": {"count": 1, "shortest_Å": 2.97, "mean_Å": 2.97}}, "charge_e": 1.61, "volume_Å³": 5.7, "moment_μB": 0.0, "atoms_near": "Pd -1.00 0.09 2.46; Pd -2.22 -1.36 0.58; Pd 2.71 -0.06 -0.22; Pd 1.17 1.96 -1.49; Pd -1.55 2.09 -0.83; Pd 1.17 -2.22 -1.19; Pd 1.47 -1.84 1.67; Pd 0.46 2.68 1.03; Si 1.73 -0.15 -2.40; Pd -0.51 -0.69 -2.90; Si -1.41 -2.39 -1.37; Pd 2.02 0.74 2.25; Pd -2.94 -0.31 -1.71"}, "host_atoms_displaced_over_1_Å_at_the_start": {"Pd": 24, "Si": 8}, "rise_in_the_cell's_pressure_on_insertion_GPa": 2.34, "estimated_change_at_a_relaxed_volume_eV": {"solution_energy": -0.16, "barrier": -0.11}, "at_the_top": {"neighbours": {"Pd": {"count": 9, "shortest_Å": 2.51, "mean_Å": 2.7}}, "charge_e": 1.6, "volume_Å³": 5.4, "moment_μB": 0.0, "atoms_near": "Pd -1.90 0.78 1.44; Pd -0.42 -0.41 -2.45; Pd 1.18 -2.24 0.29; Pd 1.21 1.99 -1.32; Pd 0.43 2.17 1.56; Pd 1.97 -0.14 1.90; Pd -0.74 -1.66 2.16; Pd -1.66 1.98 -1.24; Pd 2.72 -0.38 -0.88; Si 1.23 -2.16 -1.94; Pd -1.25 -2.71 -1.41; Pd -2.98 -0.54 -1.33"}, "moving_most_across_the_top": "Pd, 6.3 Å from the guest", "at_the_end": {"neighbours": {"Pd": {"count": 12, "shortest_Å": 2.59, "mean_Å": 2.9}}, "charge_e": 1.61, "volume_Å³": 5.7, "moment_μB": 0.0}, "jump_Å": 2.68, "neighbours_left_behind": 6, "other_atoms_that_moved_over_1_Å": ["Pd 2.9", "Pd 2.6", "Pd 2.3", "Pd 1.4", "Pd 1.3", "Pd 1.1", "Pd 1.0", "Pd 1.0", "Pd 1.0", "Si 1.0"], "band": [[0.0, 0.0], [0.8, 0.56], [1.9, 0.56], [2.6, 0.69], [2.7], [2.7, 0.53], [2.7, 0.24]], "other_bands'_tops_eV": ["1.40 (unfinished)", "1.53 (unfinished)", "1.65 (unfinished)", "1.72 (unfinished)", "1.76 (unfinished)", "2.64 (unfinished)"], "proposed_paths_that_gave_no_band": 1, "moved_with_spin": false, "rise_in_the_cell's_pressure_from_start_to_top_GPa": 0.73}, "notes_on_the_results": {"doubts": ["The motion across the top is chiefly that of other atoms, so the barrier of the hopping atom's own step may differ."]}}], "run_times": ["a search for paths on the learned potential PET-MAD-S 1.6 (101 atoms): 4,669 s on 16 vCPUs (Intel Xeon).", "r²SCAN relaxations and elastic bands in our DFT code, for a guest in a void, 20 runs (101 atoms): 34 to 133 s each on one H100.", "searches for saddles and their ends with a learned potential, and not DFT, 10 runs (101 atoms): 24 to 186 s each on one shared H100.", "a search for paths on the learned potential PET-MAD-S 1.6, 4 runs (101 atoms): 1,472 to 2,702 s each on 4 vCPUs (AMD EPYC, Intel Xeon).", "searches for lower electronic states, and single points in r²SCAN, PBEsol and RPBE, in our DFT code, 7 runs (100 to 101 atoms): 33 to 95 s each on one H100.", "r²SCAN relaxation of an element's crystal in our DFT code (2 atoms): 7 s on 8 vCPUs (AMD EPYC).", "PBEsol relaxation of an element's crystal in our DFT code (2 atoms): 6 s on 8 vCPUs (AMD EPYC).", "RPBE relaxation of an element's crystal in our DFT code (2 atoms): 7 s on 8 vCPUs (AMD EPYC).", "searches for lower electronic states, and single points in r²SCAN, PBEsol and RPBE, in our DFT code, 2 runs (100 atoms): 31 to 34 s each on one H200."]}